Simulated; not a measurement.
{"material": "A monolayer of GaInSeTe₂ (Te–Ga–Se–In–Te from the bottom), of α-In₂Se₃'s type", "series": ["Monolayers of α-In₂Se₃'s type, with X–Ga–Se–In–X from the bottom: the element X changes", "Monolayers of α-In₂Se₃'s type, with Te–X–Se–In–Te from the bottom: the element X changes", "Monolayers of α-In₂Se₃'s type, with Te–Ga–X–In–Te from the bottom: the element X changes", "Monolayers of α-In₂Se₃'s type, with Te–Ga–Se–X–Te from the bottom: the element X changes"], "method": "Plane-wave PAW DFT in VASP, with static nuclei and a dipole correction, for a free-standing layer. It's relaxed in r²SCAN+rVV10 at 600 eV and 9×9 k-points, and everything is relaxed again in each of r²SCAN, PBEsol and LDA. In PBEsol and LDA, in which some of its forms have small gaps, the energies of its path and forms are instead from single points on those structures, with 18×18 k-points. The polar form's lattice is relaxed. HSE06 gives single points on the r²SCAN+rVV10 structures, at 350 eV and 6×6 k-points. Levels are generalised Kohn–Sham ones, on the mesh and the lines of symmetry, or for HSE06 on its mesh and at the main method's edges and valleys. Spin–orbit coupling is left out unless it's named, and starts with spin were tried in r²SCAN+rVV10. The layer's type of structure is assumed, and it may never have been made in that form. The polar form is tested by shaking it and relaxing it again without symmetry, in one cell. A reversal is the same in every cell, on the polar form's lattice. Its path is a climbing-image elastic band without symmetry, by way of the lowest of several forms that lie midway between the polarities. Any other of those that lies under that band's top gets a band too, and the lowest top, to within 1%, is the barrier. It's tested for a lower way beside it, by its curvatures or, if it's a midway form, by a shake. HSE06's barrier is only the highest of its energies at the summits and wells of r²SCAN+rVV10's path, and not its own saddle's. Real layers switch by nuclei and moving walls, so the barrier gives no coercive field or Curie temperature. The FFT grids are set by hand, so that compared runs share them, and VASP warns wherever one is under its accurate size.", "definitions": "The cell is hexagonal, with 5 atoms. In the polar form the planes are stacked as AbBcA from the bottom, so that the lower metal is fourfold and the upper one sixfold, and reversal swaps those. The polar shift is the middle anion's height over the metals' mean. A metal counts as sixfold if its second distance to that anion is under 1.38 times its first, unless both metals' are over 1.3 times and they have slid over 0.3 of the lattice constant from the stacking AbCaB. The potential's step is the electrostatic potential in the vacuum above less that below, and so is positive where the dipole points up. An electron's vacuum level is that much higher below than above. The polarisation is the dipole per area, which is ε₀ times the step. The barrier is the top of the path over the polar form, with that form's lattice held.", "known_errors": ["Against measurements, r²SCAN+rVV10's mean absolute error, as a share of their mean, is 0.4% for lattice constants (16 values; 8% in changes between like cases, with 15 of 16 the right way; mark met); 21% for polar displacements in the types of NbOI₂ and CuInP₂S₆ (8 values, mostly too low; 33% in changes between like cases, with 5 of 5 the right way; mark missed); 5% for the metals' pairing in NbOI₂'s type (3 values, mostly too high; 16% in changes between like cases, with 3 of 3 the right way; mark met); and it's right on whether one cell is polar, antipolar or centred for 17 of 17 compounds (mark met). The marks are our own, and were set beforehand. Nearly all those measurements are of bulk crystals, and some at room temperature. They don't include the lattices of SnS, SnSe, GeS or GeSe, on which the methods differ far more.", "Polarisations and barriers weren't checked against measurements. In an early sample of these monolayers, r²SCAN+rVV10's barriers differ from the RPA's by 4.6% (4 cases, mostly above, and 8% at worst). A barrier depends steeply on the lattice. Repeats with other shakes and four times the search found no lower form, and moved the relaxed barriers by up to 0.2 meV a cell in SnS, GeSe and In₂Se₃, and 2.5 meV (0.9%) in CuInP₂S₆.", "In an early sample, Quantum ESPRESSO differs from VASP by 0.1% (2 cases, mostly below, and 0.8% at worst) in the polarisation, and 3.0% (2 cases, and 47% at worst) in the barrier. Each such percentage is the sum of the differences' sizes over the sum of the values'. A later case can differ by more than the sample's worst.", "Band edges and gaps weren't checked against measurements. These methods' gaps, HSE06's included, are usually under a free layer's quasiparticle gap."], "doubts": ["Some of these results are doubtful; see the notes after them."], "verdict": {"r²SCAN+rVV10": "The polar form is a local minimum, but the reversed one is unstable. When shaken it falls by 550.7 meV a cell, to a form whose shift is 0.34 Å in size. So no barrier is given.", "r²SCAN": "The polar form is a local minimum, but the reversed one is unstable. When shaken it falls by 554.5 meV a cell, to a form whose shift is 0.34 Å in size. So no barrier is given.", "PBEsol": "The polar form is a local minimum.", "LDA": "The polar form is a local minimum.", "methods_agree_on_whether_it_has_a_stable_polar_form": "yes"}, "form_relaxed_from_a_polar_start": {"r²SCAN+rVV10": {"lattice_A": [4.159], "thickness_A": 6.71, "polar_shift_A": 0.344}, "r²SCAN": {"lattice_A": [4.183], "thickness_A": 6.7, "polar_shift_A": 0.344}, "PBEsol": {"lattice_A": [4.147], "thickness_A": 6.7, "polar_shift_A": 0.363}, "LDA": {"lattice_A": [4.107], "thickness_A": 6.65, "polar_shift_A": 0.362}, "r²SCAN+rVV10_bonds_A": ["Ga: 1 Se at 2.33, 3 Te at 2.69", "In: 3 Te at 2.84, 3 Se at 2.91"], "polarisation_pC_per_m": {"r²SCAN+rVV10": -10.12, "r²SCAN": -9.8, "PBEsol": -9.13, "LDA": -9.43, "HSE06": -10.29}, "potential's_step_V": {"r²SCAN+rVV10": -1.143, "r²SCAN": -1.106, "PBEsol": -1.031, "LDA": -1.065, "HSE06": -1.163}, "gap_eV": {"r²SCAN+rVV10": 0.718, "r²SCAN": 0.721, "PBEsol": 0.4, "PBEsol with spin–orbit coupling": 0.154, "LDA": 0.371, "HSE06": 1.035}, "valence_and_conduction_edges_against_the_vacuum_above_eV": {"r²SCAN+rVV10": [-5.6, -4.882], "r²SCAN": [-5.643, -4.922], "PBEsol": [-5.325, -4.925], "PBEsol with spin–orbit coupling": [-5.025, -4.87], "LDA": [-5.442, -5.072], "HSE06": [-5.782, -4.747]}, "their_places": {"r²SCAN+rVV10": ["Γ", "Γ"], "PBEsol with spin–orbit coupling": ["Γ", "Γ"], "HSE06": ["Γ", "Γ"]}}, "reversed_form_on_the_same_lattice": {"energy_meV_per_cell": {"r²SCAN+rVV10": 550.7, "r²SCAN": 554.5, "PBEsol": 438.3, "LDA": 449.5, "HSE06": 500.1}, "potential's_step_V": {"r²SCAN+rVV10": 0.846, "r²SCAN": 0.821, "PBEsol": 0.808, "LDA": 0.834, "HSE06": 0.871}, "r²SCAN+rVV10_bonds_A": ["Ga: 3 Te at 2.75, 3 Se at 2.85", "In: 1 Se at 2.52, 3 Te at 2.80"], "gap_eV": {"r²SCAN+rVV10": 1.018, "r²SCAN": 1.057, "PBEsol": 0.734, "PBEsol with spin–orbit coupling": 0.562, "LDA": 0.669, "HSE06": 1.401}, "valence_and_conduction_edges_against_the_vacuum_above_eV": {"r²SCAN+rVV10": [-5.106, -4.088], "r²SCAN": [-5.138, -4.081], "PBEsol": [-4.861, -4.127], "PBEsol with spin–orbit coupling": [-4.673, -4.111], "LDA": [-4.979, -4.31], "HSE06": [-5.278, -3.877]}, "their_places": {"r²SCAN+rVV10": ["0.32 of the way from Γ to M", "M"], "PBEsol with spin–orbit coupling": ["Γ", "0.95 of the way from Γ to M"], "HSE06": ["0.32 of the way from Γ to M", "M"]}}, "other_forms'_energies_on_that_lattice_meV_per_cell": {"with sixfold metals and the middle anion centred (AbCaB)": {"r²SCAN+rVV10": 782.62, "r²SCAN": 865.38, "PBEsol": 629.98, "LDA": 592.06, "HSE06": 882.1}, "polar, but stacked as AbBaC": {"r²SCAN+rVV10": 18.58, "r²SCAN": 17.5, "PBEsol": 22.17, "LDA": 24.61}}, "other_forms'_energies_on_their_own_lattices_meV_per_cell": {"with sixfold metals and the middle anion centred (AbCaB)": {"r²SCAN+rVV10": 652.06, "r²SCAN": 736.95, "PBEsol": 455.54, "LDA": 417.28}, "polar, but stacked as AbBaC": {"r²SCAN+rVV10": 18.5, "r²SCAN": 17.43, "PBEsol": 22.05, "LDA": 24.46}, "with the polarity reversed": {"r²SCAN+rVV10": 545.57, "r²SCAN": 550.36, "PBEsol": 432.39, "LDA": 443.15}}, "reversal_with_the_lattice_held": {"barrier_meV_per_cell": {"PBEsol": 439.77, "LDA": 450.97}, "barrier_back_from_the_reversed_form_meV_per_cell": {"PBEsol": 1.47, "LDA": 1.48}, "methods_agree_that_the_top_is_above_the_polar_form": "yes", "route": {"PBEsol": "Relaxed along its whole length. On part of it both metals are fourfold.", "LDA": "Relaxed along its whole length. On part of it both metals are fourfold."}}, "other_forms_in_larger_cells": {"search": "The learned potential PET-MAD relaxed 96 shaken starts in cells of 1×1, 2×1, 1×2, 3×1 and 2×2, on the polar form's lattice. r²SCAN+rVV10 then roughly relaxed its lowest other forms, which can lead back to one that is listed above.", "r²SCAN+rVV10": [{"cell": "1×1", "energy_over_the_polar_form_meV_per_cell": 19.0, "space_group_within_0.1_A": "P3m1", "size_of_its_step_V": 1.12, "thickness_A": 6.71}]}, "r²SCAN+rVV10_structure_relaxed_from_a_polar_start": {"cell_A": [[3.6017, -2.0794, 0.0], [3.6017, 2.0794, 0.0], [0.0, 0.0, 21.0]], "fractional_positions": {"Te": "0.0000 0.0000 0.3403; 0.0000 0.0000 0.6596", "Ga": "0.3333 0.3333 0.3976", "Se": "0.3333 0.3333 0.5087", "In": "0.6667 0.6667 0.5871"}}, "notes_on_the_results": {"doubts": ["In r²SCAN+rVV10, r²SCAN, PBEsol and LDA the gap closes with no polar shift or at the top, so those energies depend more on the k-mesh."]}, "run_times": ["r²SCAN+rVV10 relaxation in VASP, 9 runs (5 atoms): 445 to 1,283 s each on 8 vCPUs (AMD EPYC, Intel Xeon).", "r²SCAN+rVV10 single point and bands in VASP, 2 runs (5 atoms): 222 to 307 s each on 16 vCPUs (AMD EPYC).", "r²SCAN+rVV10 relaxation in VASP, 10 runs (5 atoms): 687 to 5,011 s each on 32 vCPUs (AMD EPYC, Intel Xeon).", "r²SCAN+rVV10 relaxation in VASP, 4 runs (5 atoms): 251 to 1,804 s each on 16 vCPUs (AMD EPYC, Intel Xeon).", "r²SCAN relaxation in VASP, 8 runs (5 atoms): 239 to 826 s each on 8 vCPUs (AMD EPYC, Intel Xeon).", "r²SCAN single point and bands in VASP, 2 runs (5 atoms): 121 to 179 s each on 16 vCPUs (AMD EPYC, Intel Xeon).", "r²SCAN relaxation in VASP, 10 runs (5 atoms): 187 to 1,838 s each on 32 vCPUs (AMD EPYC, Intel Xeon).", "r²SCAN relaxation in VASP, 3 runs (5 atoms): 278 to 1,819 s each on 16 vCPUs (AMD EPYC).", "PBEsol relaxation in VASP, 10 runs (5 atoms): 73 to 1,027 s each on 8 vCPUs (AMD EPYC, Intel Xeon).", "PBEsol single point and bands in VASP, 2 runs (5 atoms): 139 to 198 s each on 8 vCPUs (AMD EPYC).", "PBEsol single point and bands with spin–orbit coupling in VASP, 2 runs (5 atoms): 215 to 267 s each on 32 vCPUs (AMD EPYC).", "PBEsol relaxation in VASP, 8 runs (5 atoms): 252 to 1,391 s each on 16 vCPUs (AMD EPYC, Intel Xeon).", "PBEsol elastic band in VASP (5 atoms): 1,628 s on 32 vCPUs (AMD EPYC).", "PBEsol single points in VASP, 10 runs (5 atoms): 35 to 123 s each on 16 vCPUs (AMD EPYC, Intel Xeon).", "PBEsol single points in VASP, 18 runs (5 atoms): 72 to 155 s each on 32 vCPUs (AMD EPYC, Intel Xeon).", "LDA relaxation in VASP, 10 runs (5 atoms): 90 to 961 s each on 8 vCPUs (AMD EPYC, Intel Xeon).", "LDA single point and bands in VASP, 2 runs (5 atoms): 118 to 143 s each on 8 vCPUs (AMD EPYC).", "LDA relaxation in VASP, 9 runs (5 atoms): 249 to 1,836 s each on 16 vCPUs (AMD EPYC, Intel Xeon).", "LDA elastic band in VASP (5 atoms): 1,342 s on 32 vCPUs (AMD EPYC).", "LDA single points in VASP, 10 runs (5 atoms): 35 to 145 s each on 16 vCPUs (AMD EPYC, Intel Xeon).", "LDA single points in VASP, 18 runs (5 atoms): 69 to 183 s each on 32 vCPUs (AMD EPYC, Intel Xeon).", "HSE06 single point in VASP, 3 runs (5 atoms): 165 to 375 s each on 32 vCPUs (AMD EPYC, Intel Xeon).", "r²SCAN+rVV10 single points with spin in VASP (5 atoms): 487 s on 8 vCPUs (AMD EPYC).", "a search for other forms with the learned potential PET-MAD (20 atoms): 292 s on 16 vCPUs (AMD EPYC).", "r²SCAN+rVV10 single points in VASP (5 atoms): 137 s on 8 vCPUs (AMD EPYC)."]}